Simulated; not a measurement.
{"formula": "BaSbI", "space_group": "Cmcm", "property": "optical response and colour of a metal", "method": {"name": "r²SCAN+rVV10", "program": "dft", "known_error": "In our tests on 21 metals, its reflectance near 633 nm missed the measured one by 4 percentage points in the median, but by 19 to 28 in copper, TiN and AuAl₂, and in an earlier test by 38 in VN."}, "notes": ["The spectrum is that of independent particles, without local fields or spin–orbit coupling. The free electrons' damping isn't calculated, but taken as 0.1 eV. The transitions between bands are smeared by 0.1 eV, and their lifetimes, which would smooth peaks and dips, are left out.", "A reflectance is a flat surface's at normal incidence, and the colour is that of its mirror reflection in daylight. They and ε are means over polarisations. The film is free-standing and has that mean ε, and the sunlight is AM1.5G. The sphere is far smaller than the wavelength, and a value for a range is a mean over photon energy. The dip is the lowest clear local minimum from 390 to 750 nm, and its place is only rough.", "Local fields would change ε most for light polarised perpendicular to its layers.", "The lowest plasmon is taken as the first energy at which ε₁ rises through zero with an ε₂ under 2, or under 5 if that zero is sharp. The strongest peak of energy loss can lie far higher."], "values": {"unscreened_plasma_energy_of_free_electrons_eV": 4.35, "least_unscreened_plasma_energy_over_polarisations_eV": 0.03, "polarisation_of_plasmon_and_onset": "along c", "lowest_plasmon_eV": 2.33, "interband_onset_eV": 0.44, "width_of_clear_window_above_plasmon_eV": 0.0, "reflectance_percent": {"450 nm": 18, "550 nm": 27, "633 nm": 59, "650 nm": 61}, "permittivity_at_633_nm": {"ε1": 0.01, "ε2": 1.5}, "dip_in_reflectance": {"wavelength_nm": 500, "reflectance_percent": 11}, "interband_ε2": {"0.5 eV": 2.4, "0.75 eV": 11, "1 eV": 2.9, "1.25 eV": 1.3, "1.5 eV": 1.2, "2 eV": 1.2, "3 eV": 2.3, "5 eV": 4.6}, "colour_CIELAB": {"L*": 63, "a*": 29, "b*": 28, "C*": 40}, "sunlight_absorbed_by_an_opaque_piece_percent": 49, "daylight_through_a_10_nm_film_percent": 85, "width_of_hyperbolic_range_eV": 1.89, "absorption_of_a_small_sphere_in_water_um2_per_um3": {"400 to 700 nm": 34, "700 to 1350 nm": 5.8}, "mean_interband_ε2_from_800_to_2500_nm": 4.6}, "structure": {"cell": {"a": 4.471, "b": 24.288, "c": 4.494}, "sites": [["Ba", "4c", 0, 0.1351, 0.25], ["Sb", "4c", 0, 0.7502, 0.25], ["I", "4c", 0, 0.4254, 0.25]], "relaxed_in": "r²SCAN+rVV10", "starting_structure": "a calculated one from the Alexandria database"}, "ground_state": {"method": "r²SCAN+rVV10", "program": "dft", "energy_above_hull_meV_per_atom": 73, "magnetic_order": "none"}, "notes_on_the_results": {"notes": ["The free electrons' plasma energy is 4.35 eV (5.3 along a, 0.0 along b and 5.3 along c). The plasmon is given for light polarised along c, where the crystal conducts best. With the transitions between bands, the lowest plasmon lies at 2.33 eV, where that polarisation's ε₁ rises through zero and ε₂, with the free electrons' part, is 1.2. By axis, the lowest plasmons are: 2.33 eV along a, none under 8 eV along b and 2.33 eV along c.", "Up to 8 eV, the mean ε₂ of the transitions between bands has local peaks of 14 at 0.7 eV, 1.5 at 1.7 eV and 7.2 at 6.6 eV. For light polarised along c, the ε₂ of the transitions between bands first reaches 1 at 0.44 eV. It is over 1 at the plasmon, so no clear window, in which it would stay under 1, opens there.", "At 633 nm, by axis, ε is −3.1 + 0.93i along a, 6.3 + 2.5i along b and −3.1 + 0.94i along c. Depending on the polarisation, it reflects 78% along a, 21% along b and 78% along c, a contrast of 58 points by the unrounded values.", "Between 0.5 and 5 eV, a small sphere of it in water absorbs with its most prominent peak at 1.93 eV, where its cross-section for each volume is 144 μm² per μm³ and ε is −3.4 + 0.95i for the polarisation that absorbs most. The sphere's plasmon needs ε₁ near −3.5 and a small ε₂.", "From 0.3 eV, the lowest energy that is looked at, to 2.19 eV the crystal is hyperbolic: ε₁ is negative for one polarisation and positive for another, and in both larger in size than ε₂. The loss matters least at 1.48 eV, where ε is −10 + 2.0i along a, 9.1 + 1.2i along b and −10 + 2.0i along c. Its upper end is set by the negative ε₁, and just beyond it ε is −0.95 + 0.97i along a.", "The remaining notes are on the crystal's structure and ground state.", "The crystal lies 73 meV per atom above another structure of this formula, one built by analogy with a form of BaSbBr, in space group P2_1/m."]}, "run_times": {"this_property": ["r²SCAN+rVV10 single point with independent-particle optics (6 atoms, 160 k-points, 80-point k-mesh for the optics, 116 bands, k·p interpolation between the k-points): 1.7 min on 4 vCPUs (Intel Xeon)."]}}